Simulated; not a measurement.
{"formula": "Ba5(BO3)3F", "space_group": "Pnma", "property": "Bader charges", "method": {"name": "r²SCAN, with Bader's analysis of the density", "program": "our DFT code", "known_error": "In our tests on over 100 crystals, our DFT code's and VASP's mean charges of an element differed by 0.01 e in the median, and by about 0.3 e at most, in perchlorates, where our DFT code's match a calculation with all the electrons."}, "notes": ["A Bader charge is not an oxidation state: in a salt it's usually smaller, and in an alloy it also counts how the atoms share the space.", "Our own script averages the atoms' charges, and gives any maximum of the density on a bond between two like atoms of a non-metal or metalloid to those atoms.", "The remaining notes are on the crystal's structure and ground state.", "The gap in r²SCAN is typically 20 to 30% too narrow, by our tests."], "structure": {"cell": {"a": 7.634, "b": 14.835, "c": 10.304}, "sites": [["Ba", "4c", 0.2125, 0.25, 0.021], ["Ba", "8d", 0.0258, 0.6103, 0.2525], ["Ba", "8d", 0.2463, 0.1194, 0.3739], ["B", "4c", 0.2212, 0.25, 0.6145], ["B", "8d", 0.1986, 0.0403, 0.0602], ["O", "4c", 0.067, 0.25, 0.5452], ["O", "4c", 0.2194, 0.25, 0.7493], ["O", "4c", 0.3801, 0.25, 0.5507], ["O", "8d", 0.0919, 0.0892, 0.1429], ["O", "8d", 0.2211, 0.0374, 0.6048], ["O", "8d", 0.2252, 0.0681, 0.9332], ["F", "4c", 0.3958, 0.25, 0.2356]], "relaxed_in": "r²SCAN", "starting_structure": "a measured one from the Crystallography Open Database"}, "values": {"mean_charges_e": {"Ba": 1.62, "B": 2.38, "O": -1.6, "F": -0.86}, "mean_basin_volumes_Å3": {"Ba": 24.3, "B": 1.7, "O": 16.5, "F": 16.9}}, "ground_state": {"method": "r²SCAN", "program": "our DFT code", "energy_above_hull_meV_per_atom": 0, "magnetic_order": "none"}, "run_times": {"this_property": ["Our DFT code, r²SCAN single point with Bader charges (72 atoms, 36 k-points): 59 s on 16 vCPUs (AMD EPYC)."]}}